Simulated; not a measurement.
{"formula": "BaLaCuTeSe2", "space_group": "Cmcm", "property": "band gap", "method": {"name": "HSE06, without phonons or spin–orbit coupling, but for the values that name the coupling", "program": "dft", "known_error": "In our tests on 80 compounds of Cu or Ag, HSE06 missed the measured gap by 0.35 eV on average, and was usually too narrow."}, "notes": ["The change that spin–orbit coupling makes to the gap is from HSE06 made self-consistent with it.", "Coordinates of k are in the reciprocal axes of the conventional cell."], "values": {"band_gap_eV": 1.68, "gap_type": "indirect", "valence_top_at": "Γ", "conduction_bottom_at": "zone-boundary point k = (0, 1, 0)", "least_direct_gap_eV": 1.86, "least_direct_gap_at": "zone-boundary point k = (0, 1, 0)", "band_gap_with_spin_orbit_eV": 1.56, "least_direct_gap_with_spin_orbit_eV": 1.71}, "structure": {"cell": {"a": 4.337, "b": 14.332, "c": 11.715}, "sites": [["Ba", "4c", 0, 0.2323, 0.25], ["La", "4a", 0, 0, 0], ["Cu", "4c", 0, 0.5278, 0.25], ["Te", "4c", 0, 0.9188, 0.25], ["Se", "8f", 0, 0.3701, 0.5797]], "relaxed_in": "r²SCAN+rVV10", "starting_structure": "a calculated one from the Open Quantum Materials Database"}, "ground_state": {"method": "r²SCAN+rVV10", "program": "dft", "energy_above_hull_meV_per_atom": 27, "band_gap_eV": 1.24, "band_gap_with_spin_orbit_eV": 1.16, "magnetic_order": "none"}, "run_times": {"this_property": ["HSE06 single point, 2 runs (12 atoms): 13 s (12 k-points) and 28 s (48 k-points) on 16 vCPUs (AMD EPYC).", "HSE06+SOC single point (12 atoms, 12 k-points): 1.7 min on 16 vCPUs (AMD EPYC).", "Together these used 38 vCPU-minutes."]}}